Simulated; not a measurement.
{"formula": "Cs2Mn(SeO4)2·6H2O", "space_group": "P2_1/c", "property": "magnetic ordering temperature, exchange couplings and magnons", "method": {"name": "r²SCAN+U (U = 1.7 eV on Mn) fit to collinear orders' energies, with a classical Monte Carlo", "program": "The DFT code and UppASD 6.0.2", "known_error": "On oxides and fluorides with a U it was mostly too low, and came within a quarter of the measured ordering temperature for 7 of 9 in our first test but only 1 of 11 in a second, where it gave 0.1 to 2 times the measured one, and it was far too high for a ferromagnetic iodide."}, "notes": ["These values belong to the calculated collinear order, which may well not be the real one, and another order would have others.", "The couplings are from the energies of collinear orders, with the relaxed crystal held. 9 runs were made, in cells of up to 124 atoms. The k-meshes have 6 to 12 points.", "The model leaves out anisotropy, which can hold a collinear order against a small gain.", "The Curie–Weiss temperature is much rougher than an ordering temperature, and can have the wrong sign where couplings compete.", "A coupling's neighbours are the number of such pairs that an atom of its first site has, on average.", "With the same couplings, quantum spins S would have mean-field and Curie–Weiss temperatures (S + 1)/S times as large as these classical ones.", "With a U the couplings and magnons may still be too strong. Classical spins order too low, which can hide that in the temperature.", "The remaining notes are on the crystal's structure and ground state.", "In our tests on oxides of divalent Mn or Ni, the gap in r²SCAN with a U was mostly too narrow, by up to 1.8 eV.", "r²SCAN+U can choose the wrong magnetic order, or give one to a crystal that really has none."], "caution": "Some of these results are doubtful; see the notes after them.", "structure": {"cell": {"a": 6.503, "b": 13.135, "c": 9.563, "beta": 106.27}, "sites": [["Cs", "4e", 0.3517, 0.1476, 0.6358], ["Mn", "2a", 0, 0, 0], ["H", "4e", 0.0141, 0.6837, 0.6546], ["H", "4e", 0.0753, 0.5983, 0.7743], ["H", "4e", 0.0956, 0.1299, 0.2397], ["H", "4e", 0.3176, 0.0979, 0.2121], ["H", "4e", 0.342, 0.5626, 0.4033], ["H", "4e", 0.3207, 0.6399, 0.5215], ["Se", "4e", 0.2597, 0.6431, 0.1002], ["O", "4e", 0.0074, 0.1113, 0.8273], ["O", "4e", 0.0402, 0.6844, 0.1372], ["O", "4e", 0.1656, 0.1123, 0.1647], ["O", "4e", 0.1997, 0.5711, 0.9538], ["O", "4e", 0.299, 0.5677, 0.4935], ["O", "4e", 0.4052, 0.5747, 0.2378], ["O", "4e", 0.4056, 0.7409, 0.0776]], "relaxed_in": "r²SCAN+U (U = 1.7 eV on Mn)", "starting_structure": "a measured one from the Crystallography Open Database"}, "values": {"curie_temperature_K": null, "mean_field_temperature_K": null, "curie_weiss_temperature_K": 0.14, "model_keeps_the_order": false, "magnon_bandwidth_meV": null, "mean_spins_with_what_they_induce_μB": {"Mn": 5.0}, "chief_couplings": [{"pair": "Mn–Mn", "distance_Å": 6.5, "neighbours": 2, "J_meV": 0.02}, {"pair": "Mn–Mn", "distance_Å": 8.12, "neighbours": 4, "J_meV": 0.0}]}, "ground_state": {"method": "r²SCAN+U", "program": "dft", "energy_above_hull_meV_per_atom": 0, "magnetic_order": "ferromagnetic", "kind_of_order_is_decided_in_this_method": false}, "notes_on_the_results": {"notes": ["They are fitted to E = −Σ J e·e over pairs of unit vectors, so a positive J favours parallel spins. There are 2 couplings, out to 8.1 Å, which take in those of longer bonds. The fit misses the energies by 0.00 meV per spin, where those energies span 0.04 meV per spin.", "All of one atom's couplings add up to: Mn +0.04 meV.", "Cooled in UppASD, the model ends in another collinear order, under 0.01 meV per spin below this order. That gain is 13.8% of the cooled state's energy. In that state the Mn–Mn pairs at 8.12 Å that are parallel in this order have a mean cosine of −1.00.", "In a classical Monte Carlo (UppASD) the cooled state orders at 0.05 K, against 0.16 K in mean field. Since that state isn't the collinear order that was calculated, neither of its temperatures is given as a value.", "The remaining notes are on the crystal's structure and ground state.", "The magnetic order is undecided, since the lowest states are too close to rank with confidence."]}, "run_times": {"this_property": ["r²SCAN+U single point, 9 runs (spin-polarised): from 18 s (62 atoms, 12 k-points) to 40 s (124 atoms, 6 k-points) on 16 vCPUs (AMD EPYC), summing to 4.0 min.", "UppASD, classical Heisenberg Monte Carlo temperature scan with the model's ground state (2 spins and 6 couplings per cell, supercells of some thousands of spins): 26 s on 16 vCPUs (AMD EPYC).", "Together these used 71 vCPU-minutes."]}}